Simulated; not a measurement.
{"formula": "K3SmGa3B12S12I", "space_group": "P6_322", "property": "relaxed structure and ground state", "method": {"name": "PBE", "program": "our DFT code", "in_general": "The crystal is relaxed with density functional theory in our DFT code, a plane-wave PAW code, using PBE, a GGA functional, with spin. DFT starts from a learned potential's guess (PET-MAD or PET-OMat) where that lies near the starting structure, and from the starting structure too where the guess goes far. A few collinear magnetic orders are tried wherever a moment survives, and the relaxation keeps the starting symmetry unless such an order lowers it. All this is at 0 K, for perfectly ordered crystals, without zero-point energy, spin–orbit coupling, a Hubbard U or long-range dispersion forces.", "caveats": ["Sm's empty 4f level may really lie below the conduction band, and narrow the gap.", "Holding 4f in the core can leave false steps in formation energy against La and Lu, which keep it in the valence. We haven't measured them in PBE. A frozen 4f shell overstates the lanthanides' contraction. In our r²SCAN tests against measured cells, insulators' volumes were typically 2% too large with Pr or Nd and 1 to 2% too small with Dy to Tm, against 0.5% too large with Y, La or Lu.", "Spin–orbit coupling, which is left out, may narrow this gap. In our tests on 207 iodides, pooled over methods from PBE and r²SCAN to hybrids and G₀W₀, it took 0.2 eV off the gap in the median, and up to 0.5.", "Our PAW files hold the 4f electrons of Sm in the core, as those of a trivalent ion, so its 4f moments and levels are left out unless a method treats that shell by name."]}, "notes": ["Sm is calculated as trivalent, with its 4f electrons held in the core, so their moment and levels are left out. Its PAW file is pslibrary's, regenerated by Quantum ESPRESSO 7.5's atomic code with an added f projector that was set by agreement with VASP.", "Holding 4f in the core can leave false steps in formation energy against La and Lu, which keep it in the valence. We haven't measured them in PBE. A frozen 4f shell overstates the lanthanides' contraction. In our r²SCAN tests against measured cells, insulators' volumes were typically 2% too large with Pr or Nd and 1 to 2% too small with Dy to Tm, against 0.5% too large with Y, La or Lu. Sm's empty 4f level may really lie below the conduction band, and narrow the gap."], "values": {"volume_Å3_per_atom": 21.59, "density_g_per_cm3": 2.69, "formation_energy_eV_per_atom": -0.822, "band_gap_eV": 2.48, "least_direct_gap_eV": 2.48, "magnetic_order_without_4f_moments": "none"}, "structure": {"cell": {"a": 13.056, "c": 9.36}, "sites": [["K", "6g", 0.781, 0, 0], ["Sm", "2c", "1/3", "2/3", 0.25], ["Ga", "6g", 0.4599, 0, 0], ["B", "12i", 0.2054, 0.5373, 0.7842], ["B", "12i", 0.2531, 0.5894, 0.6066], ["S", "12i", 0.0687, 0.3948, 0.8206], ["S", "12i", 0.16, 0.5083, 0.4472], ["I", "2b", 0, 0, 0.25]], "relaxed_in": "PBE", "starting_structure": "a measured one from the Crystallography Open Database", "before_relaxation": {"space_group": "P6_322", "cell": {"a": 12.921, "c": 9.318}, "sites": [["K", "6g", 0.7851, 0, 0], ["Sm", "2c", "1/3", "2/3", 0.25], ["Ga", "6g", 0.4618, 0, 0], ["B", "12i", 0.2034, 0.5358, 0.7832], ["B", "12i", 0.2504, 0.5879, 0.6062], ["S", "12i", 0.0645, 0.393, 0.8205], ["S", "12i", 0.1592, 0.5067, 0.4459], ["I", "2b", 0, 0, 0.25]]}}, "measured": ["Measured at an unlisted temperature: a = 12.921 Å and c = 9.318 Å (Guo et al., Chemical Communications, 2009; COD 7104623). The relaxed volume is 2.6% larger. In the measured cell, the relaxed fractional coordinates put every atom within 0.06 Å of its measured place."], "notes_on_the_results": {"notes": ["Relaxed K₃SmGa₃B₁₂S₁₂I: space group P6_322, 64 atoms in the primitive cell, 21.59 Å³ per atom, 2.69 g/cm³", "Neighbours: K has 4 S (2 at 3.31 and 2 at 3.61 Å) and 2 I at 3.69 Å [2 more S at 4.05 Å]. Sm has 6 S at 2.85 Å [SmS₆ octahedron, angles 83 to 102°]. Ga has 4 S (2 at 2.26 and 2 at 2.38 Å) [GaS₄ tetrahedron, angles 104 to 117°]. B1 and B2 have 5 B at 1.77 to 1.82 Å and 1 S at 1.86 to 1.88 Å. S1 has 1 B at 1.86 Å, 1 Ga at 2.26 Å (B–S–Ga 97°) and 1 K at 3.61 Å. S2 has 1 B at 1.88 Å, 1 Ga at 2.38 Å (B–S–Ga 97°), 1 Sm at 2.85 Å and 1 K at 3.31 Å. I has 6 K at 3.69 Å.", "Formation energy: −0.822 eV per atom, from bcc K (space group Im-3m), rhombohedral Sm (space group R-3m), α-Ga (space group Cmce), α-rhombohedral B (space group R-3m), orthorhombic S₈ (space group Fddd) and solid I₂ (space group Cmce).", "Magnetism: no moments survive from a start with parallel spins. Sm's 4f moment is left out, since its 4f electrons are held in the core.", "Band gap (PBE): 2.48 eV, direct, at Γ. Spin–orbit coupling, which is left out, may narrow this gap. In our tests on 207 iodides, pooled over methods from PBE and r²SCAN to hybrids and G₀W₀, it took 0.2 eV off the gap in the median, and up to 0.5."]}, "run_times": {"this_calculation": ["The learned potential PET-OMat, first guess at the structure, which DFT may not use (64 atoms): 14 s on 4 vCPUs (Intel Xeon).", "Our DFT code, PBE single point, 2 runs (64 atoms): 59 s (36 k-points) and 80 s (12 k-points, spin-polarised) on 16 vCPUs (Intel Xeon).", "Our DFT code, PBE relaxation (64 atoms, 12 k-points, 6 steps): 1.7 min on 16 vCPUs (AMD EPYC).", "Our DFT code, PBE single point with band energies, 2 runs (64 atoms, 12 k-points): 23 s (bands at 3 k-points) and 4.3 min (bands at 28 k-points) on 16 vCPUs.", "Together these used 2.3 vCPU-hours."]}}